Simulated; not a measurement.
{"formula": "RbCeCdSe3", "space_group": "Cmcm", "property": "magnetic ground state among collinear orders", "method": {"name": "r²SCAN+rVV10", "program": "dft", "known_error": "On compounds of Ce, Yb and the actinides in our tests, it told rightly whether a magnet has a net moment or is an antiferromagnet in 29 of 41, and gave moments to 30 of 43 that have no magnetic order. Its competing phases and elements may have used any of our builds. Put on one zero, their energies agreed within 0.13 meV per atom in nine of ten, but about one magnetic run in fifty ended in another state."}, "notes": ["The moments are spins alone, and a site's is that within a sphere whose radius is about 0.4 of its atom's shortest bond.", "r²SCAN leaves the 4f electron of trivalent Ce at the Fermi level, which can make an insulator a metal. A partly filled 4f shell has several states in r²SCAN, and a calculation can end in one that is up to 0.1 eV per atom above the lowest.", "The moment on Ce is the spin alone, without the orbital moment, which opposes the spin and is usually larger."], "caution": "Some of these results are doubtful; see the notes after them.", "values": {"magnetic_order": "antiferromagnetic", "kind_of_order_is_decided_in_this_method": false, "net_moment_μB_per_formula_unit": 0.0, "site_moments_μB": {"Ce": [1.02, -1.02]}, "list_of_orders": [{"order": "spins opposed in all of the Ce–Ce pairs at 4.38 Å, all at 5.70 Å and half at 7.80 Å", "energy_meV_per_magnetic_atom": -0.5}, {"order": "spins opposed in none of the Ce–Ce pairs at 4.38 Å, all at 5.70 Å and all at 7.80 Å", "energy_meV_per_magnetic_atom": -0.4}, {"order": "the ground state's order (spins opposed in none of the Ce–Ce pairs at 4.38 Å, all at 5.70 Å and none at 7.80 Å)", "energy_meV_per_magnetic_atom": -0.4}, {"order": "spins opposed in all of the Ce–Ce pairs at 4.38 Å, half at 5.70 Å and half at 7.80 Å", "energy_meV_per_magnetic_atom": -0.3}, {"order": "parallel spins", "energy_meV_per_magnetic_atom": 0}]}, "structure": {"cell": {"a": 4.381, "b": 14.963, "c": 11.404}, "sites": [["Rb", "4c", 0, 0.2547, 0.25], ["Ce", "4a", 0, 0, 0], ["Cd", "4c", 0, 0.5383, 0.25], ["Se", "4c", 0, 0.9326, 0.25], ["Se", "8f", 0, 0.3704, 0.5557]], "relaxed_in": "r²SCAN+rVV10", "starting_structure": "a calculated one from the Open Quantum Materials Database"}, "ground_state": {"method": "r²SCAN+rVV10", "program": "dft", "energy_above_hull_meV_per_atom": 8}, "notes_on_the_results": {"notes": ["By their coarse meshes of k-points, the list's energies can be several meV off.", "The lowest orders that were compared lie within 1 meV per magnetic atom of each other, so in this method the crystal would order only below about 10 K, if at all, unless other pairs of spins couple more strongly.", "The magnetic order is undecided, since the lowest states are too close to rank with confidence. One of them has a net moment of 1.0 μB per formula unit, and the values are for another. Spins are parallel out to 4.38 Å, and opposed in all of the Ce–Ce pairs at 5.70 Å and in all at 7.19 Å. The spins form alternating (001) layers, 5.7 Å apart. The pairs that Se bridges at over 140° are Ce–Se–Ce at 5.70 Å (141°), all opposed.", "This is the lowest state found from ten collinear starts. The list's distances and energies, per Ce, are from rougher runs with fewer k-points, on the structure relaxed from parallel spins. With the full k-points, and relaxed only where that promised a gain, this state lies 0.4 meV per Ce below parallel spins. Relaxing this order promised next to no gain, so its structure is the one to which the parallel start relaxed. The order that is lowest in the list has no final run to set against this one, so the pattern of the opposed spins is in doubt. The gap depends on the order: in r²SCAN+rVV10 and on the same k-points, another state, with a net moment of 1.0 μB per formula unit, has a gap that is 0.06 eV narrower. In the rougher runs, an opposed order at −0.5 meV per Ce has a gap in r²SCAN+rVV10 that is 0.13 eV wider than parallel spins'. The list leaves out further states, from −0.2 up.", "Beside the open 4f shell of trivalent Ce, the gap in r²SCAN+rVV10 usually opens at the 4f levels, and one of this size was typically a third of HSE06's in our tests."]}}